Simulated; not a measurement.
{"material": "amorphous In₆₈Ga₂₀Zn₁₂ oxide", "family": "amorphous oxide semiconductors", "design": {"base": "In", "second": "Zn", "second_percent": 12, "third": "Ga", "third_percent": 20, "fourth": null, "fourth_percent": 0}, "nominal_atomic_percent": {"Ga": 8.2, "In": 27.87, "O": 59.02, "Zn": 4.92}, "method": "One cell of this glass, which learned potentials quenched from the melt and DFT then relaxed. One cell's values scatter about the glass's. Springs kept the hot anions from pairing. So fast a quench leaves more disorder than a real glass has, and the composition may really crystallise or unmix. VASP then calculated the cells in r²SCAN+rVV10 at one k-point, without spin. A cell counts as relaxed if no force is over 0.15 eV/Å. A learned potential proposes how the ions follow a strain or a field, and directions in which it slides are pinned. That can leave one cell's modulus a fifth too high. The moduli are Voigt's averages, an upper bound. Neighbours are counted within 1.32 times the cation's usual distance to its three nearest anions, and their means are over the cations. The mean bond length averages each kind of bond's median. The formation energy is from the elements' crystals and molecules, whose runs had their own cutoff and k-meshes, with no correction. The electrons' responses are plain r²SCAN's. ε∞ is from our DFT code, by perturbation theory on a 3×3×3 mesh, with the cells as VASP had relaxed them. The ions' part of κ is VASP's, with Born charges from a finite field at one k-point. The spectrum is VASP's, of independent electrons on a 3×3×3 mesh, with the empty bands raised by HSE06's shift. Tauc's line is fitted where α is 30,000 to 200,000 per cm, and no gap is given where it ends well below the cells' lowest transitions. The index is at 633 nm, from our DFT code's ε∞, with that spectrum's dispersion.", "check_against_measurements": {"summary": "Against measurements on dense films and bulk glasses of oxides and oxynitrides, this method's mean error, and its root-mean-square error in a change, were: density 1% low and 5% (45 cases); Young's modulus 18% low and 21% (29 cases); index 1% high and 3% (34 cases); dielectric constant κ 3% low and 37% (76 cases); Tauc gap 13% low and 23% (31 cases, and 1 with no value). Over amorphous materials of all sorts, they were 1% high and 2% for 50 bond lengths, and 1% high and 13% for 53 coordination numbers. No formation energy or thermal conductivity was compared. Those cases had ε∞ from VASP's finite field at one k-point, so the index and κ with our DFT code's ε∞ haven't been compared with measurements.", "properties": {"density": {"bar": "met", "least_change_taken_as_resolved": "12%"}, "Young's modulus": {"bar": "missed, with an error in a change of 21% (23% among films), against a bar of 11% and 64% for predicting no change", "least_change_taken_as_resolved": "26%"}, "refractive index": {"bar": "missed, with an error in a change of 4.1% among films, against a bar of 3.5% and 19% for predicting no change", "least_change_taken_as_resolved": "7%"}, "dielectric constant κ": {"bar": "missed, with an error in a change of 37% (45% among films), against a bar of 15% and 90% for predicting no change", "least_change_taken_as_resolved": "57%"}, "mean bond length": {"bar": "missed, with an error in a change of 2.7% among films, against a bar of 2% and 22% for predicting no change", "least_change_taken_as_resolved": "4%"}, "mean coordination number": {"bar": "missed, with an error in a change of 13% (15% among films), against a bar of 10% and 69% for predicting no change", "least_change_taken_as_resolved": "17%"}}}, "atoms_in_the_cell": {"Ga": 8, "In": 28, "O": 59, "Zn": 5}, "density_g_per_cm3": 6.517, "youngs_modulus_gpa": 112.616, "mean_coordination": 5.195, "mean_bond_length_angstrom": 2.097, "formation_energy_ev_per_atom": -1.793, "static_dielectric_constant": 14.813, "refractive_index": 2.159, "bulk_modulus_gpa": 108.899, "shear_modulus_gpa": 42.412, "electronic_dielectric_constant": 4.379, "hse06_gap_between_levels_at_gamma_ev": 2.188, "failures": [], "structure_from_the_learned_potential": {"cubic_cell_side_angstrom": 10.884, "positions_angstrom": {"Ga": [[10.312, 0.15, 3.931], [2.605, 8.868, 10.827], [8.726, 3.997, 10.636], [4.887, 7.338, 9.512], [4.929, 2.054, 7.652], [8.448, 9.612, 9.572], [0.224, 2.683, 9.051], [9.643, 6.776, 9.41]], "In": [[1.646, 5.482, 4.303], [0.484, 2.289, 6.011], [6.673, 3.667, 2.142], [6.722, 7.185, 1.754], [9.783, 6.177, 2.156], [6.018, 1.531, 4.839], [2.794, 2.845, 2.931], [1.895, 8.71, 2.944], [0.612, 10.578, 8.303], [1.966, 5.54, 10.049], [5.467, 4.43, 9.578], [7.444, 8.847, 4.27], [8.41, 5.092, 4.803], [7.198, 7.227, 7.152], [3.646, 5.834, 1.704], [0.963, 0.795, 0.901], [10.007, 9.02, 1.178], [10.467, 8.258, 5.285], [8.303, 1.687, 7.962], [7.746, 0.414, 1.782], [5.677, 10.615, 10.29], [4.491, 0.086, 2.242], [1.864, 7.667, 7.551], [5.262, 4.647, 4.913], [10.114, 3.098, 2.731], [3.085, 2.457, 10.189], [4.306, 7.796, 4.952], [2.94, 10.828, 5.262]], "O": [[6.571, 2.962, 8.317], [7.393, 0.976, 6.247], [1.264, 3.649, 10.277], [7.358, 10.829, 8.729], [6.923, 3.396, 4.243], [3.057, 1.5, 1.186], [1.979, 4.68, 2.376], [4.022, 1.379, 3.873], [7.762, 5.514, 2.657], [0.822, 6.537, 5.92], [0.438, 6.374, 8.717], [3.191, 8.856, 6.378], [4.385, 0.997, 9.18], [6.925, 4.186, 0.158], [9.796, 7.188, 0.288], [6.092, 6.215, 8.694], [2.955, 7.0, 3.428], [9.948, 4.422, 1.038], [10.328, 1.379, 7.677], [6.778, 5.398, 6.178], [9.3, 4.154, 6.501], [2.289, 7.131, 0.544], [5.197, 6.845, 0.46], [4.757, 2.932, 5.997], [3.808, 4.461, 10.881], [9.334, 2.546, 9.693], [4.15, 9.625, 0.616], [9.994, 1.846, 4.538], [3.86, 3.467, 8.414], [10.309, 4.914, 3.823], [8.358, 8.224, 2.399], [1.844, 0.8, 6.754], [1.028, 3.649, 7.563], [10.161, 9.984, 10.049], [0.213, 8.912, 7.162], [8.502, 8.019, 8.617], [5.27, 9.016, 8.905], [6.536, 10.737, 3.466], [5.896, 7.427, 3.666], [4.742, 4.32, 2.831], [1.021, 10.125, 4.29], [8.324, 2.388, 1.92], [9.868, 0.016, 2.065], [8.633, 7.188, 5.456], [0.03, 7.739, 3.077], [3.69, 9.593, 3.684], [3.274, 6.67, 8.815], [9.199, 9.847, 4.782], [4.727, 0.37, 6.639], [5.901, 1.11, 1.025], [8.777, 5.182, 9.151], [0.877, 1.9, 2.589], [1.243, 1.177, 9.766], [1.988, 3.46, 4.976], [7.498, 9.712, 0.302], [3.641, 5.713, 5.666], [6.214, 8.683, 6.058], [1.311, 9.615, 1.119], [2.27, 9.352, 9.079]], "Zn": [[3.81, 10.065, 8.004], [7.739, 4.423, 7.635], [6.469, 10.324, 7.008], [2.981, 3.978, 6.696], [10.787, 5.206, 7.13]]}}, "structure_relaxed_by_dft": {"cubic_cell_side_angstrom": 10.872, "positions_angstrom": {"Ga": [[10.294, 0.153, 3.939], [2.6, 8.853, 10.817], [8.726, 3.995, 10.62], [4.883, 7.336, 9.505], [4.926, 2.057, 7.638], [8.448, 9.616, 9.557], [0.228, 2.674, 9.04], [9.64, 6.785, 9.396]], "In": [[1.632, 5.475, 4.299], [0.489, 2.297, 6.007], [6.666, 3.659, 2.13], [6.731, 7.173, 1.743], [9.8, 6.154, 2.156], [6.008, 1.538, 4.827], [2.786, 2.844, 2.92], [1.891, 8.698, 2.939], [0.618, 10.565, 8.294], [1.964, 5.52, 10.037], [5.458, 4.427, 9.575], [7.427, 8.835, 4.266], [8.4, 5.081, 4.797], [7.185, 7.223, 7.145], [3.639, 5.828, 1.707], [0.95, 0.794, 0.899], [9.997, 9.008, 1.189], [10.453, 8.249, 5.285], [8.301, 1.701, 7.938], [7.735, 0.407, 1.779], [5.675, 10.606, 10.272], [4.484, 0.084, 2.238], [1.869, 7.653, 7.537], [5.252, 4.656, 4.9], [10.102, 3.085, 2.732], [3.083, 2.441, 10.181], [4.301, 7.788, 4.939], [2.943, 10.816, 5.255]], "O": [[6.562, 2.96, 8.315], [7.387, 0.987, 6.231], [1.262, 3.637, 10.281], [7.352, 10.839, 8.72], [6.92, 3.4, 4.231], [3.048, 1.486, 1.188], [1.963, 4.678, 2.367], [4.016, 1.379, 3.864], [7.772, 5.507, 2.644], [0.816, 6.531, 5.916], [0.452, 6.376, 8.712], [3.186, 8.846, 6.365], [4.377, 0.984, 9.165], [6.924, 4.195, 0.154], [9.767, 7.177, 0.298], [6.097, 6.208, 8.689], [2.945, 6.987, 3.424], [9.958, 4.406, 1.036], [10.32, 1.369, 7.658], [6.762, 5.399, 6.168], [9.283, 4.125, 6.496], [2.28, 7.113, 0.547], [5.192, 6.837, 0.466], [4.754, 2.947, 5.984], [3.809, 4.444, 0.012], [9.32, 2.53, 9.684], [4.154, 9.613, 0.612], [9.974, 1.854, 4.545], [3.85, 3.467, 8.414], [10.305, 4.9, 3.831], [8.34, 8.242, 2.404], [1.853, 0.801, 6.755], [1.031, 3.658, 7.56], [10.165, 9.977, 10.052], [0.208, 8.901, 7.16], [8.493, 8.022, 8.598], [5.274, 9.013, 8.881], [6.518, 10.723, 3.458], [5.889, 7.394, 3.655], [4.73, 4.313, 2.825], [1.021, 10.11, 4.296], [8.315, 2.378, 1.918], [9.857, 0.023, 2.066], [8.624, 7.173, 5.459], [0.027, 7.729, 3.081], [3.688, 9.576, 3.674], [3.275, 6.652, 8.808], [9.175, 9.838, 4.792], [4.729, 0.372, 6.611], [5.895, 1.119, 1.016], [8.781, 5.182, 9.13], [0.879, 1.885, 2.6], [1.253, 1.166, 9.751], [1.987, 3.455, 4.963], [7.48, 9.694, 0.298], [3.631, 5.723, 5.672], [6.197, 8.672, 6.045], [1.306, 9.606, 1.125], [2.266, 9.328, 9.064]], "Zn": [[3.799, 10.07, 7.995], [7.712, 4.432, 7.629], [6.469, 10.311, 6.997], [2.981, 3.982, 6.691], [10.756, 5.207, 7.13]]}}, "run_times": ["r²SCAN response to a field in our DFT code, 4 runs (100 atoms): 28 to 33 s each on one H100."]}